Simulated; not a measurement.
{"formula": "Sc4Co3Ir", "space_group": "Pmmm", "property": "relaxed structure and formation energy", "method": {"name": "r²SCAN", "program": "dft", "known_error": "On magnetic metals in our tests, it missed measured formation enthalpies by 0.08 eV per atom and volumes by 2% on average. Its competing phases and elements may have used any of our builds. Put on one zero, their energies agreed within 0.13 meV per atom in nine of ten, but about one magnetic run in fifty ended in another state."}, "notes": ["A learned potential took the relaxation's first steps, and DFT finished it. No distortion of lower symmetry was looked for, except any that an order of spins or orbitals brings, so the crystal may be unstable against one.", "The values with spin–orbit coupling rest on a further run, with no atom moved and the spins started along c. All the others leave it out.", "The hull is built from a list of measured and predicted phases of these elements, in the same method. Most of those were relaxed by a learned potential and then loosely by DFT, which in a few left the potential's cell as it was.", "In our tests the cohesive energies of 22 transition metals missed by 0.4 eV per atom on average, and a compound carries its elements' errors in proportion.", "The states at the Fermi level are averaged over about 0.1 eV.", "A label such as Sc1 counts that element's sites, in the structure's order.", "The formation energy is relative to hcp Sc (ferromagnetic in r²SCAN, unlike the real metal; the moments lower that metal by about 40 meV per Sc atom), ferromagnetic fcc Co (lower in r²SCAN than its usual form) and fcc Ir.", "Our list of phases has no other structure of this formula, so none was compared.", "r²SCAN puts the magnetic metals Cr, Fe and Co too low in energy beside many of their compounds, so one that has been made can seem unstable, most of all where that element is among its competing phases. In our tests, the formation energies of CoSb, Co₂P, Zr₂Co, HfCo₂, FeGe, FeSi and Cr₃Si lay about 0.1 to 0.2 eV per atom above measured ones, but those of Pt's alloys with Cr or Fe (CrPt₃, FePt, FePt₃ and Fe₃Pt) lay about as far below.", "r²SCAN can give a metal moments that are too large, or that the real one lacks, and can choose the wrong order."], "caution": "Some of these results are doubtful; see the notes after them.", "structure": {"cell": {"a": 3.169, "b": 4.47, "c": 8.941}, "sites": [["Sc", "1a", 0, 0, 0], ["Sc", "1c", 0, 0, 0.5], ["Sc", "2r", 0, 0.5, 0.2462], ["Co", "1f", 0.5, 0.5, 0], ["Co", "2s", 0.5, 0, 0.2487], ["Ir", "1h", 0.5, 0.5, 0.5]], "relaxed_in": "r²SCAN", "before_relaxation": {"source": "a calculated one from the Alexandria database", "space_group": "Pmmm", "cell": {"a": 3.152, "b": 4.473, "c": 8.901}, "sites": [["Sc", "1a", 0, 0, 0], ["Sc", "1c", 0, 0, 0.5], ["Sc", "2r", 0, 0.5, 0.243], ["Co", "1f", 0.5, 0.5, 0], ["Co", "2s", 0.5, 0, 0.2484], ["Ir", "1h", 0.5, 0.5, 0.5]]}}, "values": {"formation_energy_eV_per_atom": -0.518, "energy_above_hull_meV_per_atom": 12, "cohesive_energy_eV_per_atom": 5.19, "band_gap_eV": 0.0, "states_at_fermi_level_per_eV_per_atom": 0.25, "unenhanced_sommerfeld_coefficient_mJ_per_K2_per_mol_of_atoms": 0.59, "density_g_per_cm3": 7.2, "volume_Å3_per_atom": 15.83, "magnetic_order": "antiferromagnetic", "kind_of_order_is_decided_in_this_method": true, "net_moment_μB_per_formula_unit": 0.0, "formation_energy_with_spin_orbit_eV_per_atom": -0.513, "band_gap_with_spin_orbit_eV": 0.0, "states_at_fermi_level_with_spin_orbit_per_eV_per_atom": 0.25, "dimensions_of_bonding": 3, "is_polar": false, "nearest_neighbours_Å": {"Sc–Co": 2.71, "Sc–Ir": 2.74}, "neighbours": {"Sc1": "8 Co (4 at 2.73 and 4 at 2.74 Å) and 6 Sc (4 at 3.14 and 2 at 3.17 Å)", "Sc2": "4 Ir at 2.74 Å, 4 Co at 2.75 Å and 6 Sc (2 at 3.17 and 4 at 3.18 Å)", "Sc3": "6 Co (2 at 2.71 and 4 at 2.74 Å), 2 Ir at 2.77 Å and 6 Sc (2 at 3.14, 2 at 3.17 and 2 at 3.18 Å)", "Co1": "8 Sc (4 at 2.71 and 4 at 2.74 Å) and 6 Co (4 at 3.15 and 2 at 3.17 Å)", "Co2": "8 Sc (2 at 2.73, 4 at 2.74 and 2 at 2.75 Å), 4 Co (2 at 3.15 and 2 at 3.17 Å) and 2 Ir at 3.17 Å", "Ir": "8 Sc (4 at 2.74 and 4 at 2.77 Å), 4 Co at 3.17 Å and 2 Ir at 3.17 Å"}, "lowest_mixture_of_other_formulas": [{"formula": "ScCo", "space_group": "Pm-3m", "share_of_atoms": 0.5, "formation_energy_eV_per_atom": -0.295, "structure_is_from": "the Materials Project"}, {"formula": "Sc2CoIr", "space_group": "Fm-3m", "share_of_atoms": 0.5, "formation_energy_eV_per_atom": -0.763, "structure_is_from": "the Materials Project"}], "energy_above_that_mixture_meV_per_atom": 12}, "notes_on_the_results": {"notes": ["In its magnetic order, a distortion strains the crystal by up to 1.0% and shifts atoms by up to 0.02 Å, which is averaged out in the structure that is given.", "Its electrons could fill whole bands, but these overlap the next by at least 0.84 eV."]}, "run_times": {"relaxation_and_ground_state": ["The learned potential PET-OMat, first guess at the structure, which DFT may not use (8 atoms): 7 s on 4 vCPUs (AMD EPYC).", "r²SCAN single point, 2 runs (8 atoms, spin-polarised): 24 s (72 k-points) and 49 s (324 k-points, light settings) on 4 vCPUs (AMD EPYC).", "r²SCAN single point (16 atoms, 200 k-points, spin-polarised, light settings): 3.4 min on 16 vCPUs (AMD EPYC).", "r²SCAN relaxation, 5 runs (spin-polarised): from 16 s (8 atoms, 288 k-points, 6 steps) to 45 s (16 atoms, 192 k-points, 5 steps) on 16 vCPUs (AMD EPYC), summing to 2.5 min.", "r²SCAN single point, 9 runs (8 atoms, light settings): from 14 s (324 k-points) to 26 s (324 k-points, spin-polarised) on 4 vCPUs (AMD EPYC), summing to 3.4 min.", "r²SCAN single point, 18 runs (spin-polarised): from 13 s (16 atoms, 162 k-points, light settings) to 46 s (16 atoms, 400 k-points) on 16 vCPUs (AMD EPYC), summing to 6.1 min.", "r²SCAN single point with band energies (16 atoms, 400 k-points, bands at 262 k-points, spin-polarised): 1.8 min on 16 vCPUs (AMD EPYC).", "r²SCAN single point with density of states (16 atoms, 108 k-points, 864-point k-mesh for the density of states, spin-polarised): 32 s on 16 vCPUs (AMD EPYC).", "r²SCAN+SOC single point with density of states (16 atoms, 108 k-points, 864-point k-mesh for the density of states): 2.3 min on 16 vCPUs (AMD EPYC).", "Together these used 4.7 vCPU-hours."]}}